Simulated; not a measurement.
{"material": "Ia-3 Y₂O₃(110) on Pm-3m RuAl(110)", "what": "A dielectric film's permittivity, and the inverse capacitance of its ideal interface, calculated in r²SCAN+rVV10", "check_against_measurements": "The interface capacitance from this method failed its check against measurements, so it is only an ideal, abrupt interface's and shouldn't be taken for a real device's. On six measured capacitors it did worse than guessing, being about 60 m²/F too low for two of amorphous Al₂O₃, for which sapphire stood in, and from 7 too low to 9 too high for the others. The permittivities were far better than guessing, but also missed the bars that were set beforehand: the static one through a few crystals with soft modes, and the electronic one narrowly.", "cell": {"method": "Both lattices are from r²SCAN+rVV10 in VASP, and the electrode is strained to fit the film. This is the pair's smallest fit, whose faces needn't be those that would grow. The learned potential PET-MAD, with D3's dispersion, relaxed 32 placings and chose the endings and how the two lie. r²SCAN+rVV10 in our DFT code then relaxed the stack to 0.01 eV/Å, within any symmetry that it nearly had, and with the electrode's last 3 Å held where that potential left it. The DFT runs have no spin. It wasn't searched for unstable modes, and nothing tests whether the two would react.", "film": {"bulk_lattice_lengths_A": [10.585, 10.585, 10.585], "atoms": 140, "thickness_between_outer_atoms_A": 24.8, "plane_at_the_interface_before_relaxing": "4 O and 3 Y"}, "electrode": {"bulk_lattice_lengths_A": [2.979, 2.979, 2.979], "atoms": 60, "thickness_between_outer_atoms_A": 8.5, "plane_at_the_interface_before_relaxing": "6 Ru and 6 Al", "strain_in_the_plane": "+2.6% and +2.6%"}, "shortest_distance_across": "1.84 Å, from the electrode's Al to the film's O"}, "definitions": "The permittivity is along the film's normal. For a film of thickness t, 1/C per area is t/(ε ε₀) plus this one interface's inverse capacitance, and a capacitor's other interface adds its own. t counts from where the film would begin if all its atoms had the density of its middle, and each Å by which that plane is moved into the film adds 11.29/ε m²/F. A negative value only means that the film acts thinner than t. The added oxide thickness is the same quantity in Å of SiO₂. The electrode's imperfect screening is included. A small part of that, the Fermi level's rise within its bands, was worked out from its levels outside the program. Here t counts from 1.20 Å above the electrode's highest atom. Our DFT code's own output counts t from the input's dielectric_boundary, midway between the two sides, and lacks that small part, so it prints another value.", "with_relaxed_ions": {"method": "r²SCAN+rVV10, on 3×3 k-points with 0.15 eV of Gaussian smearing. A charged sheet over the film draws in 3×10¹² electrons per cm², and the values come from a straight line through the potential's change in the film. The ions relax in its field, at 0 K, with the film free along its normal and in shear but clamped in its plane. Constant forces cancel those that the first relaxation left.", "program": "Our DFT code (PAW, 500 eV)", "known_error": "The permittivity was a median of 4% from measurements at room temperature, on 39 crystals, but four of the five measured above 30 came out 18 to 110% too high. The inverse capacitance failed its check, and in trials on about 40 stacks a thicker film, a tighter relaxation or an electrode's finer k-mesh moved it by up to 0.8 m²/F, but for one that then fell into another structure. Along one direction, this crystal's permittivity was 16% too high in a stack and 16% in the bulk.", "errors_from_the_lines_bend_and_any_leak_alone": {"permittivity": 0.04, "inverse_capacitance_m2_per_F": 0.04}, "static_permittivity": 12.5, "inverse_interface_capacitance_m2_per_F": 0.0, "added_oxide_thickness_A": 0.0}, "with_frozen_ions": {"method": "r²SCAN+rVV10, on 3×3 k-points with 0.15 eV of Gaussian smearing. A charged sheet over the film draws in 3×10¹² electrons per cm², and the values come from a straight line through the potential's change in the film. The ions are frozen.", "program": "Our DFT code (PAW, 500 eV)", "known_error": "The permittivity was 5% too high on average, against 36 measured crystals. This inverse capacitance wasn't compared with measurements. A k-mesh twice as fine moved it by up to 0.3 m²/F on ten electrodes. VASP repeated it within 0.5 on five of the six stacks that had a value in both codes.", "errors_from_the_lines_bend_and_any_leak_alone": {"permittivity": 0.003, "inverse_capacitance_m2_per_F": 0.03}, "electronic_permittivity": 3.78, "inverse_interface_capacitance_m2_per_F": -0.1, "added_oxide_thickness_A": 0.0}, "bulk_crystal": {"method": "The dielectric response of the film's bulk crystal in r²SCAN+rVV10, along the film's normal, at 0 K and in a fixed cell", "program": "our DFT code", "known_error": "Against measurements, the electronic value was 5% too high on average (41 crystals). The static one was a median of 5% off (43), but up to 60% too high where a mode is soft, and over three times too high in rutile.", "pressure_at_this_lattice_GPa": -0.1, "static_permittivity": 12.5, "electronic_permittivity": 3.78}, "structure": {"about": "As relaxed above. The first 140 atoms are the film's.", "cell_in_the_plane_A": [[9.167, 0.0], [-3.056, 8.643]], "symbols": "Y O O O Y Y O O O Y O Y O O Y Y O O Y O Y O O O Y Y O O O Y O Y O O Y Y O O Y O Y O O O Y Y O O O Y O Y O O Y Y O O Y O Y O O O Y Y O O O Y O Y O O Y Y O O Y O Y O O O Y Y O O O Y O Y O O Y Y O O Y O Y O O O Y Y O O O Y O Y O O Y Y O O Y O Y O O O Y Y O O O Y O Y O O Y Y O O Y O Ru Al Ru Al Ru Al Ru Al Ru Al Ru Al Ru Al Ru Al Ru Al Ru Al Ru Al Ru Al Ru Al Ru Al Ru Al Ru Al Ru Al Ru Al Ru Al Ru Al Ru Al Ru Al Ru Al Ru Al Ru Al Ru Al Ru Al Ru Al Ru Al Ru Al", "positions_A": "7.40 0.86 41.01; 1.91 3.75 41.05; -1.41 5.20 41.07; 0.42 0.87 40.98; -2.18 7.31 40.82; 3.90 3.00 40.80; -0.07 7.65 40.67; 4.66 7.46 40.73; 5.23 1.26 40.86; 0.75 5.57 40.64; 4.90 4.28 39.45; 0.89 2.35 39.44; 7.71 2.14 39.31; 2.12 6.65 39.16; 1.11 8.66 39.19; 7.16 4.36 39.12; 3.10 2.07 39.04; -2.54 6.55 38.79; 4.29 6.39 38.84; 0.23 4.47 38.79; 4.34 3.14 37.43; 0.03 7.63 37.39; 0.56 1.34 37.41; 5.19 1.00 37.31; 7.39 1.42 37.20; 1.26 5.75 37.21; 4.66 7.85 37.13; 6.50 3.57 37.06; 3.46 5.17 37.05; -2.17 7.78 36.98; 0.40 4.38 35.67; 3.94 0.19 35.61; 3.34 2.44 35.59; 6.39 6.23 35.43; 1.08 2.22 35.37; 4.14 6.54 35.35; 1.88 6.85 35.27; 8.00 1.99 35.11; -1.78 4.25 35.11; 1.74 0.07 35.03; 1.28 5.32 33.72; 4.80 7.89 33.65; 4.80 0.86 33.64; 3.60 5.23 33.56; 3.94 3.01 33.48; -2.18 7.34 33.48; 6.14 3.44 33.40; 1.61 3.11 33.33; -0.92 5.46 33.32; 6.99 1.28 33.24; -1.18 8.61 31.93; 3.94 6.68 31.85; 1.61 6.50 31.85; -0.92 2.36 31.69; -1.98 4.38 31.61; 4.13 0.06 31.62; 6.14 6.40 31.53; 3.60 2.26 31.37; 1.27 2.08 31.37; 6.39 0.15 31.29; -1.78 7.48 29.98; 6.13 3.30 29.90; 3.60 5.64 29.90; -0.92 5.32 29.82; 1.28 5.74 29.74; 7.39 1.42 29.74; 1.61 3.53 29.66; 0.41 7.90 29.59; 0.41 0.87 29.58; 3.93 3.44 29.50; 3.47 8.70 28.19; 6.99 4.52 28.11; -2.78 6.77 28.10; 3.33 1.90 27.95; 4.13 6.54 27.87; 1.08 2.22 27.87; -1.18 2.54 27.78; 1.88 6.31 27.63; 1.28 8.56 27.63; 4.80 4.39 27.55; 7.39 1.00 26.24; 1.74 3.57 26.16; -1.31 5.18 26.15; 0.54 0.91 26.08; -2.18 7.34 26.00; 3.93 3.02 26.00; 0.02 7.76 25.92; 4.67 7.44 25.84; 5.19 1.14 25.84; 0.88 5.60 25.76; 4.93 4.29 24.45; 0.88 2.36 24.37; 7.72 2.17 24.36; 2.13 6.68 24.21; 4.14 0.06 24.14; -1.98 4.38 24.13; 3.08 2.08 24.05; -2.51 6.58 23.89; 4.33 6.40 23.89; 0.28 4.47 23.81; 4.33 3.16 22.51; 0.02 7.62 22.44; 0.54 1.33 22.41; 5.19 1.00 22.36; 7.39 1.42 22.24; 1.28 5.74 22.26; 4.67 7.86 22.18; 6.52 3.58 22.10; 3.47 5.20 22.09; -2.18 7.76 22.01; 0.41 4.38 20.70; 3.93 0.21 20.66; 3.34 2.45 20.63; 6.37 6.23 20.45; 1.09 2.22 20.39; 4.13 6.57 20.39; 1.87 6.87 20.30; 8.00 1.99 20.11; -1.76 4.25 20.17; -1.32 8.69 20.10; 1.30 5.34 18.73; 4.77 7.91 18.63; 4.88 0.87 18.74; 3.61 5.24 18.64; 3.99 3.05 18.53; -2.22 7.35 18.46; 6.20 3.47 18.41; 1.66 3.16 18.40; -0.91 5.50 18.36; 7.02 1.30 18.16; 1.88 0.11 17.20; 3.89 6.68 16.91; 1.64 6.51 16.84; -0.90 2.40 16.65; -1.90 4.44 16.75; 1.01 8.65 16.87; 6.04 6.26 16.54; 3.72 2.23 16.51; 1.33 2.06 16.56; 6.30 0.14 16.28; 1.66 6.41 6.00; 0.13 4.25 6.02; 1.66 4.25 8.05; 0.13 6.41 8.02; 1.67 6.40 10.14; 0.13 4.25 10.09; 1.69 4.26 12.14; 0.16 6.39 12.23; 1.64 6.39 14.52; 0.17 4.34 14.12; 1.66 2.09 6.00; -2.92 8.57 6.02; -1.40 8.57 8.05; 0.13 2.09 8.02; 1.64 2.08 10.08; -2.98 8.57 10.10; -1.41 8.58 12.08; 0.02 2.10 12.10; 1.76 2.19 13.92; -2.87 8.69 14.08; -1.40 6.41 6.00; 6.24 4.25 6.02; -1.40 4.25 8.05; 6.24 6.41 8.02; -1.37 6.43 10.09; 6.25 4.27 10.08; -1.40 4.25 12.12; 6.25 6.40 12.11; -1.52 6.33 14.22; 6.16 4.04 14.00; 7.77 2.09 6.00; 3.19 8.57 6.02; 4.72 8.57 8.05; 6.24 2.09 8.02; 7.73 2.09 10.08; 3.18 8.56 10.12; 4.67 8.58 12.24; 6.23 2.05 12.27; 7.94 2.22 14.44; 6.33 -0.03 14.45; 4.72 6.41 6.00; 3.19 4.25 6.02; 4.72 4.25 8.05; 3.19 6.41 8.02; 4.69 6.41 10.11; 3.18 4.24 10.06; 4.67 4.24 12.10; 3.20 6.45 12.31; 5.01 6.37 14.30; 3.26 4.47 14.19; 4.72 2.09 6.00; 0.13 8.57 6.02; 1.66 8.57 8.05; 3.19 2.09 8.02; 4.77 2.09 10.07; 0.19 8.57 10.11; 1.71 8.57 12.25; 3.29 2.04 12.00; 4.27 2.11 14.44; 0.04 8.41 14.04"}, "run_times": ["structure search with the learned potential PET-MAD and D3 (200 atoms): 331 s on 16 vCPUs (AMD EPYC).", "r²SCAN+rVV10 relaxation of the stack in our DFT code (200 atoms): 709 s on 32 vCPUs (AMD EPYC).", "r²SCAN+rVV10 gating of the stack with frozen ions in our DFT code (200 atoms): 612 s on 32 vCPUs (AMD EPYC).", "r²SCAN+rVV10 gating of the stack with relaxed ions in our DFT code (200 atoms): 2,965 s on 60 vCPUs (Intel Xeon).", "r²SCAN+rVV10 dielectric response of the bulk crystal in our DFT code (40 atoms): 96 s on 32 vCPUs (AMD EPYC)."]}